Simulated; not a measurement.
{"step": "Ir(CH2CHCH2)(CO)3* → Ir(CH2CCH2)(CO)3* + H*", "covered_by": "NH*, 9 in the cell, or 5.6 a nm²", "face": "Ir(111)", "about": "Part of a network of reactions for the thermal atomic layer deposition of Ir on itself. The slab was cut from the crystal at rev-vdW-DF2's lattice (a = 3.859 Å), and is 11.1 Å thick, with its lowest 67% of atoms held. In rev-vdW-DF2's tests of this slab with Cl, CO and an adatom, a finer k-mesh than the energies' moved an energy of adsorption by up to 0.02 eV (1.0%), a wider cell (where the site was the same) by 0.05 eV (2.3%), and more held layers by 0.06 eV (2.9%), where the percentages are of those energies' mean size.", "method": "Plane-wave PAW DFT in our DFT code. rev-vdW-DF2 made the structures and vibrations, from starts that learned potentials proposed, and r²SCAN+rVV10, optB88-vdW and RPBE are single points on those structures. optB88-vdW is close kin to rev-vdW-DF2, so their agreement shows little. RPBE has no dispersion, so it binds large fragments too weakly, to the slab and to each other. A star marks what is adsorbed. Energies are electronic, with no zero-point energy unless they say so. PET-MAD ran with D3 dispersion. The slab is Ir150, with its lowest 100 atoms held, in a cell of 1.61 nm² by 30 Å, with a dipole correction. Its k-mesh is 2×2 shifted for structures and 3×3 shifted for energies, which are extrapolated from a Gaussian smearing of 0.2 eV. Each energy had a search for lower electronic states. rev-vdW-DF2's also tested for a magnet, and the other methods have spin only where it found one. In a bond or a structure the slab's atoms are marked (s) and the layer's (l), and z is from the slab's highest atom under the layer alone. Atoms count as bonded within 1.22 times the sum of their covalent radii plus 0.1 Å, and hollows of different stacking aren't told apart. Wavenumbers are with the slab held still, so by the reduced mass the stretch of a bond to one of its atoms is too low, by up to about half where that atom is much the lighter. The layer is held still too, so the stretch of a heavy atom's bond to one of its light atoms can be several times too low. The layer's copies are spectators, and whatever the equation names is added to them. Every structure has that same count, which stay whole on the slab but are arranged anew, and its energy is taken against the layer alone, as its own search arranged it, which needn't be the lowest way. What is added can squeeze the spectators into the rest of a small cell, which can cost more than on a wide face at this coverage. Only a metal atom that is added, bare or in a complex, may bond to spectators, and not if one of its ligands is their like. Any other bond to one counts as another species, and so as another step. Whether such a layer would form, or last at a process's temperature, isn't tested here. Each reactant and product is at its lowest found, in a cell of its own with the whole layer. But Ir(CH2CHCH2)(CO)3* was sought by landing the free molecule, so a lower form may lie behind a barrier. A path may pass through such a form, and the values still count from the given one.", "the_layer_alone_in_rev-vdW-DF2": {"copies_by_their_bonds": {"N to 3 Ir": 9}}, "search": "The learned potential PET-MAD began 18 scans and 40 guesses with the bonds half made, tried tops in 64 further arrangements of the spectators, and refined the lowest. A further search put DFT's top on the clean face among the spectators. Another search began from a low pose of Ir(CH2CHCH2)(CO)3* that DFT had relaxed, and DFT also tried pulling that apart. DFT tried only the lowest few paths, and a lower one may exist. Moves between sites, of the spectators too, are taken to be faster than the step.", "known_errors": ["Against 15 barriers of small molecules on Ru, Rh, Ir and NiAl, derived from measurements (three are those of functionals that match molecular beams, one of them RPBE), the mean absolute error was 0.41 eV (46% of the mean size) in rev-vdW-DF2, 0.50 (55%) in r²SCAN+rVV10, 0.35 (39%) in optB88-vdW and 0.16 (18%) in RPBE. On average rev-vdW-DF2 put the 7 from the gas 0.56 eV (77%) too low, the 5 splittings on the surface 0.29 eV (31%) too low and the 3 recombinations 0.28 eV (22%) too high. In rev-vdW-DF2, 29 differences between them of over 0.2 eV (0.87 on average) were 58% off, and 86% had the right sign. So rev-vdW-DF2 missed our pass mark (0.2 eV and 25%, with differences under 50% off and 85% right in sign). RPBE met it. Trends between faces are barely tested. No measured case had a halogen, a precursor or a large ligand, or was on Mo or a silicide.", "In all 26 whole reactions that were checked against tabulated enthalpies (of metal halides, carbonyls and RuO₄), all four methods put the way from the gaseous precursor to the film too far uphill, by a mean 1.6 to 1.9 eV a molecule (47% to 57% of the mean size). Their spread doesn't show this error, and how it's shared among the steps is unknown.", "That check is of clean faces. Among spectators only two values were checked, water's binding among O on Ru and CO's barrier to burning among O on Rh (with 0.44 of a layer, against the measured 0.5), and the mean absolute error was 0.18 eV (20% of the mean size) in rev-vdW-DF2, 0.33 (37%) in r²SCAN+rVV10, 0.18 (21%) in optB88-vdW and 0.27 (30%) in RPBE. These are too few for a pass.", "A lower arrangement may exist. A fragment that is no step's reactant has seldom had such a start.", "Of 161 random states and tops on covered faces, a search twice as long from another seed found one lower by over 0.1 eV for 29 (18%), by 1.12 eV at most, and only a higher one for 25. It found one for 1 of the 2 that had none.", "In 14 random cases with no spin in the narrower cells, VASP's r²SCAN+rVV10 gave the saddles' heights over their two ends within 0.008 eV of this program's on average (1.0% of their mean size), and 0.04 eV at worst."], "outcome": "The top is a saddle that was converged on DFT's forces, with a negative curvature along its mode. DFT relaxations from its two sides gave the structures before and after it. Those could stop at 0.05 eV/Å, so either may be a shelf and no true minimum.", "top_above_the_reactants_eV": {"covered": {"rev-vdW-DF2": 0.31, "r²SCAN+rVV10": 0.28, "optB88-vdW": 0.41, "RPBE": 0.49, "range": "0.21 eV, 56% of their mean size (0.13 eV without RPBE)"}, "clean": {"rev-vdW-DF2": 0.44, "r²SCAN+rVV10": 0.4, "optB88-vdW": 0.51, "RPBE": 0.52}}, "top_above_the_free_molecule_eV": {"covered": {"rev-vdW-DF2": -2.51, "r²SCAN+rVV10": -3.23, "optB88-vdW": -2.32, "RPBE": 0.03, "range": "3.26 eV, 161% of their mean size (0.91 eV without RPBE)", "signs": "too near zero to tell"}, "clean": {"rev-vdW-DF2": -3.47, "r²SCAN+rVV10": -4.17, "optB88-vdW": -3.27, "RPBE": -1.27}}, "rise_of_the_top_from_the_clean_face_eV": {"r²SCAN+rVV10": 0.93, "optB88-vdW": 0.95, "RPBE": 1.3, "signs": "agree"}, "entrance": "PET-MAD pressed the molecule through the layer onto the slab and lifted it off in several ways, and DFT relaxed only the highest point of the lowest one or two, with the height of its centre held and springs that keep its bonds from stretching far, which can raise it. A point whose layer then moved by over 0.8 Å is passed over, so the easiest way in may be lower. It lay 3.5 Å from the slab, and at -0.47 eV against the free molecule in rev-vdW-DF2. So no clear barrier over the gas was seen, but the potential may hide one further in.", "rates": {"about": "By transition-state theory, at kT/h over the highest in free energy of the top and the two sides, with no tunnelling, diffusion or count of equivalent paths. Where two fragments meet, a constant is per site, and is to be multiplied by both coverages. The adsorbate's atoms vibrate harmonically on a rigid slab, with imaginary modes and those under 50 cm⁻¹ raised to that, which understates the entropy of what is loosely bound. They leave out the layer's own vibrations and the entropy of its arrangements. The products apart have no energy here, so no rise to them is counted.", "°C": [200, 300, 400], "forward": {"rev-vdW-DF2_zero_point_change_to_the_top_eV": -0.15, "rev-vdW-DF2_prefactor_over_the_top_at_300_°C_per_s": "7.5e+12", "log10_rate_constant_per_s": {"rev-vdW-DF2": [11.1, 11.5, 11.7], "r²SCAN+rVV10": [11.4, 11.7, 11.9], "optB88-vdW": [10.1, 10.6, 11.0], "RPBE": [9.2, 9.9, 10.4], "range": [2.2, 1.8, 1.5], "range_without_RPBE": [1.3, 1.1, 0.9]}}, "from_the_gas": {"about": "Of an ideal gas that is trapped at every collision, and then either leaves or takes this step, on 15 sites a nm². It assumes a free way to where the path begins, which may be a ready hole in the layer, so the real chance may be orders of magnitude lower.", "collisions_per_site_and_s_at_10_Pa": [4500.0, 4100.0, 3800.0], "log10_chance_per_collision_if_the_way_in_is_free": {"rev-vdW-DF2": [0.0, 0.0, 0.0], "r²SCAN+rVV10": [0.0, 0.0, 0.0], "optB88-vdW": [0.0, 0.0, 0.0], "RPBE": [-6.7, -6.8, -6.8], "range": [6.7, 6.8, 6.8], "range_without_RPBE": [0.0, 0.0, 0.0]}}}, "in_rev-vdW-DF2": {"apart": {"Ir(CH2CHCH2)(CO)3*": "Ir to 3 Ir; C to 1 Ir (×2); C to 3 Ir"}, "along_the_path": {"before": {"eV_against_the_top_on_the_structures_mesh": -0.09, "parting_C5–H6_Å": 1.21, "bonded": "Ir to 3 Ir; C to 2 Ir; H to 1 Ir; C to 1 Ir (×3)"}, "top": {"eV_against_the_top_on_the_structures_mesh": 0.0, "parting_C5–H6_Å": 1.49, "bonded": "Ir to 3 Ir; C to 2 Ir; H to 1 Ir; C to 1 Ir (×3)"}, "after": {"eV_against_the_top_on_the_structures_mesh": -0.28, "parting_C5–H6_Å": 2.26, "bonded": "Ir to 3 Ir; C to 2 Ir; H to 1 Ir; C to 1 Ir (×3)"}}, "at_the_top": {"bonds_to_the_slab_Å": {"Ir1–Ir(s)": [2.68, 2.72, 2.91], "C5–Ir(s)": [2.17, 2.27], "H6–Ir(s)": [1.66], "C7–Ir(s)": [2.1], "C10–Ir(s)": [1.98], "C14–Ir(s)": [2.01]}, "own_bonds_Å": {"Ir1–C2": 2.17, "C2–C5": 1.48, "C5–C7": 1.5, "Ir1–C10": 2.12, "C10–O11": 1.19, "Ir1–C12": 1.87, "C12–O13": 1.16, "Ir1–C14": 2.04, "C14–O15": 1.19}, "bader_charge_e": -0.7, "bader_charges_e": {"Ir1": 0.48, "C2": -0.11, "C5": -0.17, "C7": -0.09, "C10": 0.79, "O11": -1.13, "C12": 0.95, "O13": -1.11, "C14": 0.81, "O15": -1.12}, "work_function_eV": {"the_layer_alone": 3.59, "with_it": 4.17}, "wavenumbers_cm-1": "599i 42 61 67 71 74 98 127 212 234 234 252 294 360 372 396 430 435 443 466 487 502 540 560 574 594 653 729 778 897 998 1024 1044 1089 1173 1372 1393 1735 1747 1938 1988 2915 2965 2975 3038", "to_the_nearest_spectators_Å": ["H4–H(l) 2.17", "H8–N(l) 2.79", "H9–N(l) 2.89"], "structure_Å": "Ir1 0.00 0.00 2.16; C2 -1.11 -1.78 2.71; H3 -0.85 -2.16 3.71; H4 -2.18 -1.53 2.63; C5 -0.56 -2.59 1.60; H6 -1.62 -3.64 1.54; C7 0.69 -3.37 1.83; H8 1.46 -2.78 2.35; H9 0.52 -4.33 2.35; C10 1.44 1.53 1.90; O11 2.07 2.20 2.66; C12 0.31 0.20 3.99; O13 0.53 0.28 5.13; C14 -1.68 1.14 1.98; O15 -2.35 1.65 2.83; Ir(s) -0.21 -1.35 -0.14; Ir(s) -1.64 1.01 -0.02; Ir(s) 1.21 1.09 -0.01; Ir(s) -1.56 -3.67 -0.12; Ir(s) 1.17 -3.68 -0.20; H(l) -4.23 -2.07 2.15; N(l) 3.88 -2.14 1.11; N(l) 1.27 -6.83 1.11"}}, "doubts": ["Some of these results are doubtful; see the notes after them."], "notes_on_the_results": {"doubts": ["Ir(CH2CHCH2)(CO)3* has a ligand that touches its Ir only by another atom than the usual C, which is 2.81 Å away.", "Ir(CH2CHCH2)(CO)3* is 0.13 eV higher in rev-vdW-DF2 in the lowest pose found with no bond past the usual limit.", "In rev-vdW-DF2 1 of 7 starts of Ir(CH2CHCH2)(CO)3* didn't stay as they were. The lowest of those became Ir(CH2CHCH2)(CO)2* + CO*, 0.23 eV below the given state, which may be short-lived.", "Ir(CH2CHCH2)(CO)3* on the clean face has a ligand that touches its Ir only by another atom than the usual C, which is 2.81 Å away.", "Ir(CH2CHCH2)(CO)3* on the clean face is 0.35 eV higher in rev-vdW-DF2 in the lowest pose found with no bond past the usual limit.", "In rev-vdW-DF2 2 of 6 starts of Ir(CH2CHCH2)(CO)3* on the clean face didn't stay as they were. The lowest of those became Ir(CH2CHCH2)(CO)2* + CO*, 0.31 eV below the given state, which may be short-lived.", "On PET-MAD 58 of 112 starts of Ir(CH2CHCH2)(CO)3* on the clean face broke up, so it may split as it lands. Its state is only the lowest that stayed whole."]}, "run_times": ["a search for a fragment's layers with the learned potential PET-MAD (200 atoms): 5,851 s on 16 vCPUs (AMD EPYC).", "anneals by molecular dynamics, and relaxations with a learned potential, and not DFT (168 atoms): 184 s on one shared H100.", "relaxations with a learned potential, and not DFT (168 atoms): 2 s on one shared H100.", "rev-vdW-DF2 relaxation of a slab in our DFT code, 5 runs (168 atoms): 226 to 762 s each on 16 vCPUs (AMD EPYC, Intel Xeon).", "a run of our DFT code that needed more memory, 3 runs (168 to 183 atoms): 270 to 358 s each on 16 vCPUs (AMD EPYC, Intel Xeon).", "rev-vdW-DF2 single point on a slab in our DFT code, with a search for lower electronic states, 3 runs (168 to 183 atoms): 822 to 1,170 s each on 32 vCPUs (AMD EPYC).", "a search for a fragment's poses with the learned potential PET-MAD (165 atoms): 4,742 s on 16 vCPUs (AMD EPYC).", "a search for a step's saddles with the learned potential PET-MAD, 4 runs (165 to 183 atoms): 632 to 5,660 s each on 16 vCPUs (AMD EPYC, Intel Xeon).", "a search for a fragment's poses among spectators with the learned potential PET-MAD (183 atoms): 1,549 s on 16 vCPUs (AMD EPYC).", "rev-vdW-DF2 search for a saddle and its ends in our DFT code, with the learned potential PET-MAD choosing the steps, 4 runs (183 atoms): 1,116 to 8,475 s each on 16 vCPUs (AMD EPYC, Intel Xeon).", "r²SCAN+rVV10 single point on a slab in our DFT code, with a search for lower electronic states, 2 runs (168 to 183 atoms): 834 to 1,066 s each on 16 vCPUs (AMD EPYC, Intel Xeon).", "optB88-vdW single point on a slab in our DFT code, with a search for lower electronic states, 2 runs (168 to 183 atoms): 304 to 339 s each on 16 vCPUs (AMD EPYC, Intel Xeon).", "RPBE single point on a slab in our DFT code, with a search for lower electronic states, 2 runs (168 to 183 atoms): 168 to 396 s each on 16 vCPUs (AMD EPYC, Intel Xeon).", "rev-vdW-DF2 single point on a slab in our DFT code, with a search for lower electronic states (168 atoms): 190 s on 16 vCPUs (Intel Xeon).", "rev-vdW-DF2 force constants of an adsorbate by finite differences in our DFT code, 3 runs (183 atoms): 1,733 to 2,319 s each on 16 vCPUs (Intel Xeon)."]}